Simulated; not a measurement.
{"formula": "Ca5P8", "space_group": "C2/m", "property": "point defect", "of": {"defect": "N on P's site", "site": ["P", "4i", 0.2784, 0, 0.7422]}, "method": {"name": "HSE06 supercell at one k-point, with the atoms held where r²SCAN left them after a search in PBEsol, and corrected for its size", "program": "VASP 6.6.1, with our DFT code for the band gap and the permittivities, and pydefect 0.10.1 for the correction", "known_error": "This sort of defect wasn't checked systematically, but donors' levels deeper than 0.1 eV were 0.3 eV from measured ones on average, and anion vacancies' 0.5 eV."}, "notes": ["VASP then ran HSE06 on one of the defect's structures and on the perfect cell, with the atoms held. Those are the states that were stable in r²SCAN or might become so, and the hybrid hasn't tested any other charge. The valence-band top is the perfect cell's highest level, moved by r²SCAN's step from its k-point to the true top, and the gap of 1.9 eV is HSE06's by our DFT code.", "An electron that might trap itself beside it wasn't sought. Only the nearest neighbours are listed, so longer bonds may be left out.", "The remaining notes are on the crystal's structure and ground state.", "The gap in r²SCAN is typically 20 to 30% too narrow, by our tests."], "structure": {"cell": {"a": 6.911, "b": 11.901, "c": 7.487, "beta": 108.2}, "sites": [["Ca", "2a", 0, 0, 0], ["Ca", "4g", 0, 0.325, 0], ["Ca", "4h", 0, 0.1654, 0.5], ["P", "4i", 0.2784, 0, 0.7422], ["P", "4i", 0.4475, 0, 0.3366], ["P", "8j", 0.2315, 0.3476, 0.7401]], "relaxed_in": "r²SCAN", "starting_structure": "a calculated one from the Materials Project"}, "values": {"host_band_gap_eV": 1.88, "stable_charges": [0], "transition_levels": []}, "ground_state": {"method": "r²SCAN", "program": "our DFT code", "energy_above_hull_meV_per_atom": 0, "magnetic_order": "none"}, "notes_on_the_results": {"notes": ["Charges from +2 to −2 were calculated, in a supercell of 52 atoms whose images lie 10.9 Å apart. There, at one mean-value k-point, away from Γ, VASP relaxed 15 defect structures with PBEsol, and then, with r²SCAN, the best at each charge that the defect held. A relaxation stops, often at its first step in the second functional, once it is predicted to gain under 4 meV more in the first or 8 meV in the second, and that gain is counted. One that runs out of steps may have up to 50 meV left. The size correction (after Kumagai and Oba) uses a static permittivity of 13.9 to 18.7 by axis. Of three sites it is on the one that is lowest at a charge of 0, by 0.07 and 2.57 eV in PBEsol. Its other charges were started only there, and on another site its levels may differ.", "The defect is neutral at every Fermi level, with no level found in the gap. No positive state was found to be stable in the gap. No negative state was found to be stable in the gap.", "Counting from the valence-band top, the study from r²SCAN's energies, in the same gap, has no level in the gap.", "At a charge of 0, it has 1 P at 1.62 Å, where P had 1 P at 2.15 Å, and lies 0.4 Å off the site."]}, "run_times": {"this_property": ["Our DFT code, r²SCAN single point (13 atoms, 32 k-points): 10 s on 4 vCPUs (AMD EPYC).", "Our DFT code, HSE06 single point with band energies (13 atoms, 63 k-points, bands at 5 k-points): 3.4 min on 16 vCPUs (AMD EPYC).", "Our DFT code, r²SCAN single point with band energies (13 atoms, 63 k-points, bands at 4 k-points): 10 s on 4 vCPUs (AMD EPYC).", "Our DFT code, r²SCAN DFPT Γ-point phonons, permittivity and Born charges with their ground state (13 atoms, 84 k-points, further k-points of its own for the field's response): 61 s on 16 vCPUs (AMD EPYC).", "pydefect, finite-size charge corrections, 25 runs: 2 to 3 s each on 4 vCPUs, summing to 64 s.", "Its runs, timed or not, include those on the perfect crystal, and the semilocal search for the defect's structures."]}}